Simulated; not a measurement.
{"formula": "KMo2O2Cl7", "space_group": "C2/c", "property": "band gap", "method": {"name": "HSE06, without phonons or spin–orbit coupling", "program": "dft", "known_error": "In our one test on a magnet of a 4d or 5d metal HSE06's gap was about 2 eV wider than the measured one, and in 44 magnetic insulators of 3d metals it missed by 0.7 eV on average."}, "notes": ["Those differ slightly, which adds to the error of any difference between the runs, and can by itself fail a check.", "The least direct gap is taken within one spin.", "Excitations within a partly filled d shell can absorb light far below this gap.", "An atomic sphere holds only a third to three quarters of a 4d or 5d ion's spin.", "Coordinates of k are in the reciprocal axes of the conventional cell.", "The remaining notes are on the crystal's structure and ground state.", "r²SCAN+U+rVV10 can choose the wrong magnetic order, or give one to a crystal that really has none.", "A U can give moments to a compound with one d electron that really has none, as it does the metal SrVO₃, and VO₂, whose ions really pair."], "caution": "The crystal's structure or ground state is in some doubt; see the notes after the results.", "values": {"band_gap_eV": 2.63, "gap_type": "between opposite spins", "valence_top_at": "zone-boundary point k = (0, 1, 0)", "conduction_bottom_at": "zone-boundary point k = (0, 1, 0)", "least_direct_gap_eV": 3.04, "least_direct_gap_at": "zone-boundary point k = (0, 1, 0)", "sizes_of_the_largest_moments_within_atomic_spheres_μB": {"Mo": 0.39}}, "structure": {"cell": {"a": 10.948, "b": 11.439, "c": 10.179, "beta": 110.25}, "sites": [["K", "4e", 0, 0.0842, 0.25], ["Mo", "8f", 0.1167, 0.2592, 0.6621], ["O", "8f", 0.2422, 0.171, 0.2919], ["Cl", "4e", 0, 0.5908, 0.25], ["Cl", "8f", 0.0108, 0.322, 0.4334], ["Cl", "8f", 0.1352, 0.1632, 0.8793], ["Cl", "8f", 0.1621, 0.0791, 0.5815]], "relaxed_in": "r²SCAN+U+rVV10 (U = 2.7 eV on Mo)", "starting_structure": "a calculated one from the Materials Project"}, "ground_state": {"method": "r²SCAN+U+rVV10", "program": "dft", "energy_above_hull_meV_per_atom": 7, "band_gap_eV": 2.55, "magnetic_order": "ferromagnetic", "kind_of_order_is_decided_in_this_method": false}, "notes_on_the_results": {"notes": ["The valence top is in the majority spin, and the conduction bottom in the other.", "The remaining notes are on the crystal's structure and ground state.", "The magnetic order is undecided, since the lowest states are too close to rank with confidence.", "The gap depends on the order: in r²SCAN+U+rVV10 and on the same k-points, another state, with opposed spins and no net moment, has a gap that is 0.10 eV wider.", "The gap in r²SCAN+U+rVV10 may be too narrow, but a U on Mo or W can also open a gap in a crystal that is really a metal."]}, "run_times": {"this_property": ["HSE06 single point with band energies (24 atoms, 12 k-points, bands at 5 k-points, spin-polarised): 93 s on 16 vCPUs (AMD EPYC).", "PBEsol+U single point, 2 runs (24 atoms, 9 k-points, spin-polarised): 16 s each on 4 vCPUs (AMD EPYC).", "PBEsol+U search for the lowest filling of the orbitals (24 atoms, 9 k-points, spin-polarised, light settings): 52 s on 4 vCPUs (AMD EPYC).", "HSE06 single point with band energies (24 atoms, 12 k-points, bands at 5 k-points, spin-polarised): 6.2 min on 32 vCPUs (AMD EPYC).", "Together these used 3.8 vCPU-hours."]}}